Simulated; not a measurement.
{"formula": "BaNi3Ga2", "space_group": "C2/m", "property": "optical response and colour of a metal", "method": {"name": "r²SCAN", "program": "dft", "known_error": "In our tests on 21 metals, its reflectance near 633 nm missed the measured one by 4 percentage points in the median, but by 19 to 28 in copper, TiN and AuAl₂, and in an earlier test by 38 in VN."}, "notes": ["The spectrum is that of independent particles, without local fields or spin–orbit coupling. The free electrons' damping isn't calculated, but taken as 0.1 eV. The transitions between bands are smeared by 0.1 eV, and their lifetimes, which would smooth peaks and dips, are left out.", "A reflectance is a flat surface's at normal incidence, and the colour is that of its mirror reflection in daylight. They and ε are means over polarisations. The film is free-standing and has that mean ε, and the sunlight is AM1.5G. The sphere is far smaller than the wavelength, and a value for a range is a mean over photon energy.", "The lowest plasmon is taken as the first energy at which ε₁ rises through zero with an ε₂ under 2, or under 5 if that zero is sharp. The strongest peak of energy loss can lie far higher. Over 8 eV ε₁ often grazes zero, so the plasmon can be many eV wide, and another zero could have counted. Its energy hasn't been tested against measurement."], "values": {"unscreened_plasma_energy_of_free_electrons_eV": 3.5, "least_unscreened_plasma_energy_over_polarisations_eV": 1.8, "polarisation_of_plasmon_and_onset": "in the direction in which the crystal conducts best", "lowest_plasmon_eV": 11.28, "interband_onset_eV": null, "reflectance_percent": {"450 nm": 48, "550 nm": 53, "633 nm": 56, "650 nm": 57}, "permittivity_at_633_nm": {"ε1": -4.5, "ε2": 14}, "interband_ε2": {"0.5 eV": 68, "0.75 eV": 38, "1 eV": 28, "1.25 eV": 22, "1.5 eV": 18, "2 eV": 13, "3 eV": 7.9, "5 eV": 6.2}, "plasmonic_quality_−ε1/ε2_at_633_nm": 0.33, "colour_CIELAB": {"L*": 78, "a*": 0, "b*": 5, "C*": 5}, "sunlight_absorbed_by_an_opaque_piece_percent": 41, "daylight_through_a_10_nm_film_percent": 34, "width_of_hyperbolic_range_eV": 0.0, "absorption_of_a_small_sphere_in_water_um2_per_um3": {"400 to 700 nm": 25, "700 to 1350 nm": 6.2}, "mean_interband_ε2_from_800_to_2500_nm": 32}, "structure": {"cell": {"a": 15.594, "b": 4.173, "c": 7.565, "beta": 115.63}, "sites": [["Ba", "4i", 0.1517, 0, 0.0885], ["Ni", "4i", 0.0082, 0, 0.6592], ["Ni", "4i", 0.299, 0, 0.5317], ["Ni", "4i", 0.4147, 0, 0.3906], ["Ga", "4i", 0.1566, 0, 0.5844], ["Ga", "4i", 0.4725, 0, 0.7556]], "relaxed_in": "r²SCAN", "starting_structure": "a calculated one from the Alexandria database"}, "ground_state": {"method": "r²SCAN", "program": "dft", "energy_above_hull_meV_per_atom": 62, "magnetic_order": "none"}, "notes_on_the_results": {"notes": ["The free electrons' plasma energy is 3.50 eV (4.2 along b, 4.0 at 8° from a and 1.8 nearly perpendicular to the ab plane). The plasmon is given for light polarised in the direction in which the crystal conducts best. That polarisation's ε₁ first rises through zero at 6.15 eV, but with an ε₂ of 3.7 that is too damped to count as a plasmon. With such a loss a zero counts only if its width is under a fifth of its energy, and this one's width is 2.95 eV. The lowest zero that is sharp, or has little loss, is the plasmon at 11.28 eV.", "For light polarised in the direction in which the crystal conducts best, the ε₂ of the transitions between bands is already over 1 at 0.3 eV, the lowest energy that is looked at, so no onset is given. A clear window, in which it stays under 1 just above the plasmon, is looked for only where the plasmon lies under 5 eV.", "At 633 nm, depending on the polarisation, the reflectance runs from 52 to 59%, a contrast of 7 points.", "The absorption of a small sphere of it in water has no strong, clear peak between 0.5 and 5 eV, but rises to 71 μm² per μm³ by 5 eV. The sphere's plasmon needs ε₁ near −3.5 and a small ε₂.", "From 3.53 eV to 5.21 eV, ε₁ is negative for one polarisation and positive for another, and that is the widest of several such stretches. But to count as hyperbolic it has to be larger in size than ε₂ in both, and no such range is 0.05 eV wide. Within that stretch it comes nearest at 3.83 eV, where ε is −1.1 + 5.8i at 10° from a and 1.0 + 5.6i nearly perpendicular to the ab plane."]}, "run_times": {"this_property": ["r²SCAN single point with independent-particle optics (12 atoms, 288 k-points, 144-point k-mesh for the optics, 198 bands, k·p interpolation between the k-points): 2.6 min on 16 vCPUs (Intel Xeon)."]}}